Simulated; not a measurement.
{"formula": "TiPd8Al2", "space_group": "Immm", "property": "electric field gradients and quadrupole couplings", "method": {"name": "r²SCAN", "program": "our DFT code", "known_error": "In our tests on 74 crystals, 83 quadrupole couplings of various elements lay typically 10% from the measured ones, and within 25% four times in five, though small ones can be far off."}, "notes": ["The gradients are for atoms at rest. Vzz is the tensor's principal value of largest size. A coupling is the size of eQVzz/h, for the isotope's tabulated quadrupole moment Q (Stone, IAEA, INDC(NDS)-0833, 2021). A site's number counts its element's sites in the structure's order."], "caution": "Some of these results are doubtful; see the notes after them.", "values": {"sites": {"Ti": {"Vzz_1e21_V_per_m2": 0.59, "asymmetry": 0.05, "isotope": "49Ti", "quadrupole_coupling_size_MHz": 3.5, "highest_NQR_line_MHz": 0.75}, "Pd1": {"Vzz_1e21_V_per_m2": -4.93, "asymmetry": 0.12, "isotope": "105Pd", "quadrupole_coupling_size_MHz": 78.8, "highest_NQR_line_MHz": 23.6}, "Pd2": {"Vzz_1e21_V_per_m2": -7.9, "asymmetry": 0.36, "isotope": "105Pd", "quadrupole_coupling_size_MHz": 126, "highest_NQR_line_MHz": 36.9}, "Pd3": {"Vzz_1e21_V_per_m2": 3.09, "asymmetry": 0.95, "isotope": "105Pd", "quadrupole_coupling_size_MHz": 49.2, "highest_NQR_line_MHz": 13.1}, "Al": {"Vzz_1e21_V_per_m2": 0.87, "asymmetry": 0.59, "Vzz_axis": "along c", "isotope": "27Al", "quadrupole_coupling_size_MHz": 3.07, "highest_NQR_line_MHz": 0.87}}}, "structure": {"cell": {"a": 3.992, "b": 6.875, "c": 11.993}, "sites": [["Ti", "2a", 0, 0, 0], ["Pd", "4h", 0, 0.1984, 0.5], ["Pd", "4j", 0.5, 0, 0.1446], ["Pd", "8l", 0, 0.2785, 0.163], ["Al", "4i", 0, 0, 0.3116]], "relaxed_in": "r²SCAN", "starting_structure": "a calculated one from the Alexandria database"}, "ground_state": {"method": "r²SCAN", "program": "our DFT code", "energy_above_hull_meV_per_atom": 44, "magnetic_order": "none"}, "notes_on_the_results": {"notes": ["By Löwdin's projections, Al's p orbital along the axis of Vzz holds 0.73 electrons, and the two across it 0.74 each on average. These counts move charge from anions to cations, so they compare only between sites with like neighbours, and to about 0.03 electron. In our tests an imbalance of under 0.2 electron followed the gradient poorly.", "The gradient at Pd1, Pd2 and Pd3 is what is left of large parts that cancel. In our repeats of gradients over 0.3 × 10²¹ V/m² that passed our other checks, our DFT code's and VASP's sizes differed by over a quarter at 3 of 36 sites of Pd and 12 of 55 of Pt.", "At Ti, Pd1, Pd2 and Pd3, a coarser mesh of k-points may change the gradient by up to a quarter, or by 0.04 × 10²¹ V/m² where it is small.", "Where the asymmetry is near 1, Vzz's sign and axis say little."]}, "run_times": {"this_property": ["Our DFT code, r²SCAN single point with electric field gradients (11 atoms, 1,152 k-points): 20 s on 16 vCPUs (Intel Xeon).", "Our DFT code, r²SCAN single point with electric field gradients (11 atoms, 540 k-points): 54 s on 4 vCPUs (Intel Xeon).", "Our DFT code, r²SCAN single point (11 atoms, 540 k-points): 63 s on 4 vCPUs (Intel Xeon).", "Together these used 13 vCPU-minutes."]}}